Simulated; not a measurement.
{"formula": "BaPd5Au7", "space_group": "Imm2", "property": "Mössbauer parameters", "of": {"nucleus": "197Au"}, "method": {"name": "r²SCAN", "program": "dft", "known_error": "Those of linear gold(I) were 11 to 38% too small, and those of square-planar gold(III) up to 1.9 mm/s off, most of all where the measured one is near zero."}, "notes": ["Spin–orbit coupling is left out, which can move the gradients at and beside Au. In our tests it moved some heavy elements' by next to nothing, and Bi's in Bi₂Se₃ by over half.", "Where the asymmetry is near 1, the signs and Vzz's axis say little."], "values": {"sites": {"Au1": {"isomer_shift_mm_per_s": null, "quadrupole_splitting_mm_per_s": 1.54, "Vzz_1e21_V_per_m2": 12.9, "asymmetry": 0.89, "Vzz_axis": "along c (towards a neighbouring Au)"}, "Au2": {"isomer_shift_mm_per_s": null, "quadrupole_splitting_mm_per_s": 1.52, "Vzz_1e21_V_per_m2": 13.9, "asymmetry": 0.43, "Vzz_axis": "along c (towards a neighbouring Au)"}, "Au3": {"isomer_shift_mm_per_s": null, "quadrupole_splitting_mm_per_s": -1.9, "Vzz_1e21_V_per_m2": -17.8, "asymmetry": 0.18, "Vzz_axis": "along b"}, "Au4": {"isomer_shift_mm_per_s": null, "quadrupole_splitting_mm_per_s": -1.96, "Vzz_1e21_V_per_m2": -18.3, "asymmetry": 0.28, "Vzz_axis": "along c"}, "Au5": {"isomer_shift_mm_per_s": null, "quadrupole_splitting_mm_per_s": -1.42, "Vzz_1e21_V_per_m2": -12.3, "asymmetry": 0.71, "Vzz_axis": "at 24° to its shortest bond (to Pd)"}}}, "structure": {"cell": {"a": 5.491, "b": 9.361, "c": 9.354}, "sites": [["Ba", "2a", 0, 0, 0], ["Pd", "2b", 0, 0.5, 0.2653], ["Pd", "8e", 0.2502, 0.2496, 0.7514], ["Au", "2a", 0, 0, 0.3473], ["Au", "2a", 0, 0, 0.6595], ["Au", "2b", 0, 0.5, 0.7265], ["Au", "4d", 0, 0.2754, 0.5005], ["Au", "4d", 0, 0.3483, 0.0025]], "relaxed_in": "r²SCAN", "starting_structure": "a calculated one from the Alexandria database"}, "ground_state": {"method": "r²SCAN", "program": "dft", "energy_above_hull_meV_per_atom": 53, "magnetic_order": "none"}, "notes_on_the_results": {"notes": ["The parameters are for atoms at rest. Velocities are for the γ ray of 77.3 keV. The splitting has the sign of eQVzz, for the ground level's tabulated quadrupole moment Q of +547 mb (Stone, IAEA, INDC(NDS)-0833, 2021). A site's number counts its element's sites in the structure's order.", "At Au1 the isomer shift comes out as +0.12 mm/s.", "At Au2 the isomer shift comes out as +0.58 mm/s.", "At Au3 the isomer shift comes out as +1.44 mm/s.", "At Au4 the isomer shift comes out as +1.57 mm/s.", "At Au5 the isomer shift comes out as +0.27 mm/s.", "By Löwdin's projections in the DFT code, Au2's d orbitals hold 9.75 electrons, and dxy + dx²−y² − (dxz + dyz)/2 − dz² is −0.02, with z along the axis of Vzz; Au3's d orbitals hold 9.73 electrons, and dxy + dx²−y² − (dxz + dyz)/2 − dz² is +0.03, with z along the axis of Vzz; Au4's d orbitals hold 9.74 electrons, and dxy + dx²−y² − (dxz + dyz)/2 − dz² is +0.03, with z along the axis of Vzz. These counts move charge from anions to cations, so they compare only between sites with like neighbours, and to about 0.03 electron. A positive imbalance makes Vzz more positive, but uneven p orbitals, which aren't counted, often outweigh it.", "The isomer shift is against a source in Pt, from the density at the nucleus by a straight line that is fitted to the measured shifts of 12 sites. It misses those by nearly a fifth of their range, so the shift isn't given as a value."]}, "run_times": {"this_property": ["r²SCAN single point with electric field gradients (13 atoms, 768 k-points): 7.9 min on 4 vCPUs (Intel Xeon).", "r²SCAN single point with electric field gradients on a coarser k-mesh as a check (13 atoms, 360 k-points): 2.4 min on 4 vCPUs (Intel Xeon).", "r²SCAN single point (13 atoms, 360 k-points): 47 s on 16 vCPUs (Intel Xeon).", "Together these used 54 vCPU-minutes."]}}